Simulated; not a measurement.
{"formula": "Ti2GeC", "space_group": "P6_3/mmc", "property": "relaxed structure and ground state", "method": {"name": "BLYP", "program": "dft", "in_general": "The crystal is relaxed with density functional theory in a plane-wave PAW code, using BLYP, a GGA functional, with spin. DFT starts from a learned potential's guess (PET-MAD or PET-OMat) where that lies near the starting structure, and from the starting structure too where the guess goes far. A few collinear magnetic orders are tried wherever a moment survives, and the relaxation keeps the starting symmetry unless such an order lowers it. All this is at 0 K, for perfectly ordered crystals, without zero-point energy, spin–orbit coupling, a Hubbard U or long-range dispersion forces."}, "structure": {"cell": {"a": 3.143, "c": 13.095}, "sites": [["Ti", "4f", "1/3", "2/3", 0.5881], ["Ge", "2c", "1/3", "2/3", 0.25], ["C", "2a", 0, 0, 0]], "relaxed_in": "BLYP", "starting_structure": "a calculated one from the Materials Project", "before_relaxation": {"space_group": "P6_3/mmc", "cell": {"a": 3.087, "c": 12.916}, "sites": [["Ti", "4f", "1/3", "2/3", 0.5893], ["Ge", "2c", "1/3", "2/3", 0.25], ["C", "2a", 0, 0, 0]]}}, "values": {"volume_Å3_per_atom": 14.0, "density_g_per_cm3": 5.35, "formation_energy_eV_per_atom": -0.729, "band_gap_eV": 0.0, "magnetic_order": "none"}, "notes_on_the_results": {"notes": ["Relaxed Ti₂GeC: space group P6_3/mmc, 8 atoms in the primitive cell, 14.00 Å³ per atom, 5.35 g/cm³", "Neighbours: Ti has 3 C at 2.15 Å, 3 Ge at 2.79 Å and 9 Ti (3 at 2.94 and 6 at 3.14 Å). Ge has 6 Ti at 2.79 Å and 6 Ge at 3.14 Å [anticuboctahedron]. C has 6 Ti at 2.15 Å [CTi₆ octahedron, angles 86 to 94°].", "Formation energy: −0.729 eV per atom, from hcp Ti (space group P6_3/mmc), Ge (space group Fd-3m) and graphite (space group P6_3/mmc).", "Magnetism: no moments. No lower state came from starting with parallel spins.", "Band gap (BLYP): none, so it is a metal. The density of states at the Fermi level, averaged over about 0.1 eV, is 0.46 per eV per atom."]}, "run_times": {"this_calculation": ["BLYP single point, 5 runs (8 atoms): from 5 s (363 k-points, light settings) to 9 s (1,024 k-points) on 4 vCPUs (AMD EPYC), summing to 36 s.", "BLYP relaxation, 2 runs (8 atoms): 15 s (432 k-points, 6 steps) and 17 s (1,024 k-points, 4 steps) on 4 vCPUs (AMD EPYC).", "BLYP single point with band energies (8 atoms, 441 k-points, bands at 164 k-points): 20 s on 4 vCPUs (AMD EPYC).", "Together these used 5.9 vCPU-minutes."]}}